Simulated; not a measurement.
{"formula": "Fr2SrF4", "space_group": "I4/mmm", "property": "spin–orbit splittings at the band edges", "method": {"name": "r²SCAN with spin–orbit coupling", "program": "dft", "known_error": "In our tests on 11 semiconductors with no atom heavier than tellurium, r²SCAN's split-off energies were typically 5% under the measured ones (in Carrier and Wei, arXiv:cond-mat/0403409), while its gaps are usually too narrow, and its spin splittings have had only one test against measurement (Sakano et al., arXiv:1205.3005)."}, "notes": ["The bands, and so the gap, were made self-consistent with spin–orbit coupling, with no atom moved.", "The crystal has an inversion, which with time reversal keeps every level twofold, so no band's spins are split.", "Coordinates of k are in the reciprocal axes of the conventional cell.", "The remaining notes are on the crystal's structure and ground state.", "Nearly all the compounds of Fr from which the hull is built are copies of like elements' compounds, so a missing competing phase is likelier than usual.", "The gap of a halide in r²SCAN is typically 25 to 35% too narrow, by our tests.", "With spin–orbit coupling a gap in r²SCAN is usually too narrow, so it needn't be nearer the real one than the gap without."], "values": {"r²SCAN_gap_without_the_coupling_eV": 5.92, "r²SCAN_gap_with_the_coupling_eV": 5.81, "valence_top_at": "zone-boundary point k = (0, 0, 1)", "conduction_bottom_at": "Γ", "valence_spin_splitting_meV": 0, "valence_spin_splitting_coefficient_α_eV_Å": 0, "conduction_spin_splitting_meV": 0, "conduction_spin_splitting_coefficient_α_eV_Å": 0}, "structure": {"cell": {"a": 4.756, "c": 15.302}, "sites": [["Fr", "4e", 0, 0, 0.3509], ["Sr", "2a", 0, 0, 0], ["F", "4c", 0, 0.5, 0], ["F", "4e", 0, 0, 0.1572]], "relaxed_in": "r²SCAN", "starting_structure": "a guess, made by putting other elements into another crystal's structure, with its cell estimated from like compounds, by learned potentials and a fit to DFT's volumes"}, "ground_state": {"method": "r²SCAN", "program": "dft", "energy_above_hull_meV_per_atom": 7, "magnetic_order": "none"}, "notes_on_the_results": {"notes": ["Without the coupling, the valence edge at the zone-boundary point k = (0, 0, 1) has three levels within 143 meV. With it, the second pair of levels there lies 89 meV lower than the first, and the third 339 meV lower. The closest fit to one threefold level has a split-off energy of 275 meV. That doesn't count as a value, since without the coupling another level lies only 174 meV beyond them, and may be among those pairs.", "Without the coupling, the conduction edge isn't a threefold level that lies clear of the other bands, so it gets no split-off energy."]}, "run_times": {"this_property": ["r²SCAN+SOC single point with band energies (7 atoms, 75 k-points, with a search for the band edges over many further k-points): 19 s on 16 vCPUs (AMD EPYC)."]}}